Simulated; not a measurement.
{"formula": "Nb10Ge7", "space_group": "P-31m", "property": "optical response and colour of a metal", "method": {"name": "r²SCAN", "program": "dft", "known_error": "In our tests on 21 metals, its reflectance near 633 nm missed the measured one by 4 percentage points in the median, but by 19 to 28 in copper, TiN and AuAl₂, and in an earlier test by 38 in VN."}, "notes": ["The spectrum is that of independent particles, without local fields or spin–orbit coupling. The free electrons' damping isn't calculated, but taken as 0.1 eV. The transitions between bands are smeared by 0.1 eV, and their lifetimes, which would smooth peaks and dips, are left out.", "A reflectance is a flat surface's at normal incidence, and the colour is that of its mirror reflection in daylight. They and ε are means over polarisations. The film is free-standing and has that mean ε, and the sunlight is AM1.5G. The sphere is far smaller than the wavelength, and a value for a range is a mean over photon energy.", "The lowest plasmon is taken as the first energy at which ε₁ rises through zero with an ε₂ under 2, or under 5 if that zero is sharp. The strongest peak of energy loss can lie far higher. Over 8 eV ε₁ often grazes zero, so the plasmon can be many eV wide, and another zero could have counted. Its energy hasn't been tested against measurement."], "values": {"unscreened_plasma_energy_of_free_electrons_eV": 2.74, "polarisation_of_plasmon_and_onset": "none, as they are those of the mean ε", "lowest_plasmon_eV": 20.61, "interband_onset_eV": null, "reflectance_percent": {"450 nm": 48, "550 nm": 50, "633 nm": 54, "650 nm": 55}, "permittivity_at_633_nm": {"ε1": 0.7, "ε2": 21}, "interband_ε2": {"0.5 eV": 74, "0.75 eV": 57, "1 eV": 42, "1.25 eV": 39, "1.5 eV": 28, "2 eV": 21, "3 eV": 16, "5 eV": 13}, "colour_CIELAB": {"L*": 77, "a*": 1, "b*": 3, "C*": 4}, "sunlight_absorbed_by_an_opaque_piece_percent": 42, "daylight_through_a_10_nm_film_percent": 24, "width_of_hyperbolic_range_eV": 0.0, "absorption_of_a_small_sphere_in_water_um2_per_um3": {"400 to 700 nm": 13, "700 to 1350 nm": 4.6}, "mean_interband_ε2_from_800_to_2500_nm": 46}, "structure": {"cell": {"a": 7.807, "c": 5.39}, "sites": [["Nb", "2c", "1/3", "2/3", 0], ["Nb", "2d", "1/3", "2/3", 0.5], ["Nb", "6k", 0.2628, 0, 0.2716], ["Ge", "1a", 0, 0, 0], ["Ge", "6k", 0.391, 0, 0.7536]], "relaxed_in": "r²SCAN", "starting_structure": "a calculated one from the Materials Project"}, "ground_state": {"method": "r²SCAN", "program": "dft", "energy_above_hull_meV_per_atom": 8, "magnetic_order": "none"}, "notes_on_the_results": {"notes": ["The free electrons' plasma energy is 2.74 eV (2.8 across c and 2.7 along c). The mean ε₁ first rises through zero at 1.04 eV, but with an ε₂ of 41 that is too damped to count as a plasmon. The lowest zero that is sharp, or has little loss, is the plasmon at 20.61 eV.", "The mean ε₂ of the transitions between bands is already over 1 at 0.3 eV, the lowest energy that is looked at, so no onset is given. A clear window, in which it stays under 1 just above the plasmon, is looked for only where the plasmon lies under 5 eV.", "At 633 nm, by axis, ε is 2.3 + 22i across c and −2.4 + 20i along c. Depending on the polarisation, it reflects 54% across c and 56% along c, a contrast of 3 points by the unrounded values.", "The absorption of a small sphere of it in water has no strong, clear peak between 0.5 and 5 eV, but rises to 39 μm² per μm³ by 5 eV. The sphere's plasmon needs ε₁ near −3.5 and a small ε₂.", "From 1.54 eV to 2.21 eV, ε₁ is negative for one polarisation and positive for another, and that is the widest of several such stretches. But to count as hyperbolic it has to be larger in size than ε₂ in both, and no such range is 0.05 eV wide. Within that stretch it comes nearest at 1.80 eV, where ε is 3.2 + 23i across c and −5.0 + 22i along c."]}, "run_times": {"this_property": ["r²SCAN single point with independent-particle optics (17 atoms, 288 k-points, 135 empty bands): 1.8 h on 16 vCPUs (AMD EPYC)."]}}